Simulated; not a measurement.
{"material": "Sb(0001) on WSi-ended W₅Si₃(110) (W₅Si₃ structure)", "family": "metal films on silicides and a germanide", "design": {"metal": "Sb(0001)", "substrate": "W5Si3(110):WSi"}, "interface": "Sb(0001) on WSi-ended W₅Si₃(110) (W₅Si₃ structure)", "metal_structure": "α-arsenic", "model": "A clean film on a clean face, at 0 K. It is strained to a common cell with at least six of its atoms to a layer, and never to a smaller one or a multiple of that, even where the two lattices match, so it usually meets the face at many different sites. The work of adhesion is the work to part them, or twice the metal's surface energy if that is less. The contact angle follows from it by the Young–Dupré equation.", "method": "r²SCAN+rVV10 with PAW at 450 eV, in the DFT code. The learned potential PET-MAD searched for the face's reconstruction and the film's placing, and DFT relaxed the lowest that it found, with the ceramic's lower half held and the film's outer layers rigid. There is no dipole correction. Each material's crystal and surface energy, and an insulator's band edges, were calculated once beforehand, and aren't among this design's timed runs.", "check_against_measurements": {"summary": "No measurement of wetting was found for these crystals, so the values are unchecked. On insulating oxides and halides, the same method's changes were 0.73 J/m² off, against 0.84 for predicting none.", "properties": {}}, "warnings": ["This face's ending names its highest atoms, or an ionic crystal's highest cation, which needn't make up its whole outer plane.", "To fit the cell, the film is strained by over 7% in one direction, far more than a thick film would hold. The work to part is that strained film's, while the metal's surface energy, which sets the contact angle and caps the work of adhesion, is the unstrained one."], "caution": "Some of these results are doubtful; see the notes after them.", "work_of_adhesion_J_per_m2": 0.6, "work_to_part_J_per_m2": 2.2, "work_to_part_before_sides_relax_J_per_m2": 3.74, "work_to_part_by_PET_MAD_J_per_m2": 1.79, "given_back_as_sides_relax_J_per_m2": {"film": 1.27, "ceramic": 0.27}, "contact_angle_degrees": 0, "metal_surface_energy_J_per_m2": 0.3, "ceramic_surface_energy_mean_of_both_faces_J_per_m2": 2.75, "first_layer_above_highest_ceramic_atom_angstrom": 1.62, "first_layer_to_nearest_ceramic_atom": {"Sb–W": {"least_angstrom": 2.71, "mean_angstrom": 2.76, "film_atoms": 8, "film_atoms_near_the_least": 8, "near_means_within_angstrom": 0.35}, "Sb–Si": {"least_angstrom": 2.89, "mean_angstrom": 3.56, "film_atoms": 8, "film_atoms_near_the_least": 2, "near_means_within_angstrom": 0.35}}, "in_the_top_angstrom_of_a_cell_of_the_bare_face": "1 Si and 2 W", "area_angstrom2": 133.9, "film_principal_strains": [0.0728, -0.0382], "angle_as_laid_between_film_shortest_in_plane_bond_and_face_shortest_repeat_degrees": 21.5, "k_mesh": [4, 2, 1], "crystals": ["W₅Si₃ is indexed in I4/mcm, with a = 9.601 Å, c = 4.930 Å, as DFT relaxed it. It started from the Materials Project's entry mp-31219, which PET-MAD relaxed first.", "Sb is indexed in R-3m, with a = 4.328 Å, c = 11.344 Å, as DFT relaxed it. It started from the Crystallography Open Database's entry 9009655, which PET-MAD relaxed first."], "structure_relaxed_by_PET_MAD": {"cell_angstrom": [[5.54, 4.634, 0.0], [-12.271, 13.903, 0.0], [0.0, 0.0, 35.323]], "elements": ["W", "W", "W", "W", "W", "W", "W", "W", "Si", "Si", "Si", "Si", "W", "W", "W", "W", "W", "W", "W", "W", "Si", "Si", "Si", "Si", "Si", "Si", "Si", "Si", "W", "W", "W", "W", "W", "W", "W", "W", "W", "W", "W", "W", "W", "W", "W", "W", "Si", "Si", "Si", "Si", "W", "W", "W", "W", "W", "W", "W", "W", "Si", "Si", "Si", "Si", "Si", "Si", "Si", "Si", "W", "W", "W", "W", "W", "W", "W", "W", "Si", "Si", "Si", "Si", "W", "W", "W", "W", "W", "W", "W", "W", "Si", "Si", "Si", "Si", "Si", "Si", "Si", "Si", "W", "W", "W", "W", "W", "W", "W", "W", "W", "W", "W", "W", "W", "W", "W", "W", "Si", "Si", "Si", "Si", "W", "W", "W", "W", "W", "W", "W", "W", "Si", "Si", "Si", "Si", "Si", "Si", "Si", "Si", "Sb", "Sb", "Sb", "Sb", "Sb", "Sb", "Sb", "Sb", "Sb", "Sb", "Sb", "Sb", "Sb", "Sb", "Sb", "Sb", "Sb", "Sb", "Sb", "Sb", "Sb", "Sb", "Sb", "Sb", "Sb", "Sb", "Sb", "Sb", "Sb", "Sb", "Sb", "Sb", "Sb", "Sb", "Sb", "Sb", "Sb", "Sb", "Sb", "Sb", "Sb", "Sb", "Sb", "Sb", "Sb", "Sb", "Sb", "Sb"], "positions_angstrom": [[-8.686, 10.007, 18.026], [-1.432, 10.038, 17.986], [0.21, 5.29, 17.937], [-10.356, 14.68, 18.107], [-6.139, 10.901, 18.045], [-4.415, 6.338, 18.052], [2.756, 6.202, 17.998], [-7.815, 15.536, 18.05], [-8.236, 12.754, 18.11], [-6.556, 8.142, 18.093], [0.679, 8.101, 18.124], [2.306, 3.485, 18.013], [-5.994, 13.551, 17.165], [-4.321, 8.94, 17.039], [-2.659, 4.205, 17.046], [4.52, 4.339, 17.05], [-10.455, 11.927, 17.139], [-3.189, 11.902, 17.062], [-1.541, 7.322, 17.083], [0.071, 2.672, 17.046], [-4.023, 14.249, 15.726], [-2.313, 9.633, 15.675], [-0.692, 5.003, 15.651], [-11.225, 14.266, 15.741], [-5.231, 11.237, 15.709], [-3.527, 6.552, 15.714], [3.633, 6.573, 15.67], [-6.911, 15.855, 15.741], [-7.825, 11.592, 15.697], [-6.112, 6.966, 15.653], [1.055, 6.942, 15.661], [2.774, 2.319, 15.665], [-8.649, 13.906, 15.714], [-6.972, 9.273, 15.68], [0.257, 9.271, 15.692], [1.904, 4.62, 15.612], [-10.485, 11.929, 14.373], [-3.26, 11.934, 14.313], [-1.589, 7.296, 14.331], [0.102, 2.646, 14.339], [-5.997, 13.563, 14.364], [-4.306, 8.929, 14.334], [-2.642, 4.281, 14.302], [4.604, 4.293, 14.33], [-8.242, 12.75, 13.411], [-6.556, 8.124, 13.392], [0.654, 8.113, 13.395], [2.359, 3.447, 13.381], [-6.113, 10.901, 13.31], [-4.424, 6.261, 13.303], [2.794, 6.256, 13.284], [-7.786, 15.521, 13.32], [-8.685, 9.969, 13.318], [-1.454, 9.963, 13.295], [0.217, 5.322, 13.284], [-10.362, 14.584, 13.316], [-3.789, 10.431, 12.287], [-2.105, 5.795, 12.282], [-0.416, 1.154, 12.287], [-5.468, 15.063, 12.304], [-4.632, 12.751, 12.295], [-2.946, 8.112, 12.287], [-1.261, 3.472, 12.282], [-6.307, 17.374, 12.298], [-9.522, 12.279, 11.274], [-2.299, 12.279, 11.274], [-0.616, 7.644, 11.274], [1.067, 3.01, 11.274], [-6.957, 13.21, 11.274], [-5.274, 8.576, 11.274], [1.948, 8.576, 11.274], [3.631, 3.941, 11.274], [-7.398, 10.427, 11.167], [-0.175, 10.427, 11.167], [1.508, 5.793, 11.167], [-9.081, 15.062, 11.167], [-5.149, 11.244, 10.247], [-3.466, 6.61, 10.247], [3.756, 6.61, 10.247], [-6.832, 15.878, 10.247], [-4.107, 14.245, 10.247], [-2.424, 9.611, 10.247], [-0.741, 4.976, 10.247], [-11.329, 14.245, 10.247], [-10.387, 11.964, 8.897], [-3.165, 11.964, 8.897], [-1.482, 7.33, 8.897], [0.201, 2.696, 8.897], [-6.091, 13.525, 8.897], [-4.408, 8.89, 8.897], [-2.725, 4.256, 8.897], [4.497, 4.256, 8.897], [-8.663, 13.912, 8.89], [-6.98, 9.277, 8.89], [0.242, 9.277, 8.89], [1.925, 4.643, 8.89], [-7.815, 11.578, 8.89], [-0.593, 11.578, 8.89], [1.09, 6.943, 8.89], [-9.498, 16.212, 8.89], [-4.066, 14.26, 7.539], [-2.383, 9.626, 7.539], [-0.7, 4.992, 7.539], [-11.288, 14.26, 7.539], [-5.19, 11.229, 7.539], [-3.507, 6.595, 7.539], [3.715, 6.595, 7.539], [-6.873, 15.864, 7.539], [-7.398, 10.428, 6.473], [-0.175, 10.428, 6.473], [1.508, 5.794, 6.473], [-9.081, 15.062, 6.473], [-6.958, 13.209, 6.581], [-5.275, 8.574, 6.581], [1.947, 8.574, 6.581], [3.63, 3.94, 6.581], [-9.52, 12.281, 6.581], [-2.297, 12.281, 6.581], [-0.614, 7.646, 6.581], [1.069, 3.012, 6.581], [-4.628, 12.744, 5.501], [-2.945, 8.11, 5.501], [-1.262, 3.476, 5.501], [-6.311, 17.379, 5.501], [-3.785, 10.427, 5.5], [-2.102, 5.793, 5.5], [-0.42, 1.159, 5.5], [-5.468, 15.062, 5.5], [-6.597, 17.697, 19.477], [-2.282, 15.868, 20.455], [-8.238, 20.729, 20.329], [-5.283, 20.778, 20.675], [-11.771, 22.192, 21.073], [-8.822, 24.04, 19.419], [-16.499, 26.234, 19.572], [-9.686, 26.931, 19.556], [-3.12, 18.949, 20.467], [-5.461, 14.992, 19.687], [-5.424, 24.0, 20.465], [-7.038, 18.862, 22.18], [-8.682, 26.037, 22.362], [-9.152, 22.813, 22.217], [-12.355, 27.952, 20.438], [-12.755, 24.928, 20.426], [-4.638, 17.485, 24.531], [-5.873, 13.43, 24.531], [-7.705, 20.961, 24.531], [-8.941, 16.906, 24.531], [-10.773, 24.437, 24.531], [-12.009, 20.382, 24.531], [-13.841, 27.913, 24.531], [-15.077, 23.858, 24.531], [-6.484, 15.941, 26.041], [-2.18, 16.52, 26.041], [-9.552, 19.416, 26.041], [-5.248, 19.996, 26.041], [-12.62, 22.892, 26.041], [-8.316, 23.471, 26.041], [-15.687, 26.368, 26.041], [-11.384, 26.947, 26.041], [-2.791, 19.03, 28.312], [-4.027, 14.975, 28.312], [-5.859, 22.506, 28.312], [-7.095, 18.451, 28.312], [-8.927, 25.982, 28.312], [-10.162, 21.927, 28.312], [-11.994, 29.457, 28.312], [-13.23, 25.402, 28.312], [-4.638, 17.485, 29.822], [-5.873, 13.43, 29.822], [-7.705, 20.961, 29.822], [-8.941, 16.906, 29.822], [-10.773, 24.437, 29.822], [-12.009, 20.382, 29.822], [-13.841, 27.913, 29.822], [-15.077, 23.858, 29.822]]}, "structure_relaxed_by_DFT": {"cell_angstrom": [[5.54, 4.634, 0.0], [-12.271, 13.903, 0.0], [0.0, 0.0, 35.323]], "elements": ["W", "W", "W", "W", "W", "W", "W", "W", "Si", "Si", "Si", "Si", "W", "W", "W", "W", "W", "W", "W", "W", "Si", "Si", "Si", "Si", "Si", "Si", "Si", "Si", "W", "W", "W", "W", "W", "W", "W", "W", "W", "W", "W", "W", "W", "W", "W", "W", "Si", "Si", "Si", "Si", "W", "W", "W", "W", "W", "W", "W", "W", "Si", "Si", "Si", "Si", "Si", "Si", "Si", "Si", "W", "W", "W", "W", "W", "W", "W", "W", "Si", "Si", "Si", "Si", "W", "W", "W", "W", "W", "W", "W", "W", "Si", "Si", "Si", "Si", "Si", "Si", "Si", "Si", "W", "W", "W", "W", "W", "W", "W", "W", "W", "W", "W", "W", "W", "W", "W", "W", "Si", "Si", "Si", "Si", "W", "W", "W", "W", "W", "W", "W", "W", "Si", "Si", "Si", "Si", "Si", "Si", "Si", "Si", "Sb", "Sb", "Sb", "Sb", "Sb", "Sb", "Sb", "Sb", "Sb", "Sb", "Sb", "Sb", "Sb", "Sb", "Sb", "Sb", "Sb", "Sb", "Sb", "Sb", "Sb", "Sb", "Sb", "Sb", "Sb", "Sb", "Sb", "Sb", "Sb", "Sb", "Sb", "Sb", "Sb", "Sb", "Sb", "Sb", "Sb", "Sb", "Sb", "Sb", "Sb", "Sb", "Sb", "Sb", "Sb", "Sb", "Sb", "Sb"], "positions_angstrom": [[-8.722, 10.008, 18.003], [-1.387, 10.107, 17.941], [0.219, 5.237, 18.003], [-10.299, 14.663, 18.089], [-6.189, 10.891, 18.047], [-4.415, 6.417, 17.983], [2.728, 6.176, 17.941], [-7.772, 15.543, 18.009], [-8.251, 12.766, 18.01], [-6.557, 8.185, 18.038], [0.668, 8.113, 18.085], [2.347, 3.448, 18.016], [-5.995, 13.528, 17.102], [-4.344, 8.979, 16.96], [-2.67, 4.228, 17.055], [4.53, 4.297, 17.01], [-10.475, 11.95, 17.065], [-3.186, 11.956, 17.026], [-1.542, 7.382, 17.032], [0.15, 2.623, 16.976], [-4.012, 14.275, 15.689], [-2.307, 9.672, 15.66], [-0.668, 5.017, 15.69], [-11.222, 14.27, 15.726], [-5.242, 11.253, 15.714], [-3.524, 6.553, 15.674], [3.65, 6.582, 15.657], [-6.919, 15.824, 15.688], [-7.818, 11.595, 15.662], [-6.107, 6.985, 15.626], [1.072, 6.952, 15.659], [2.78, 2.324, 15.649], [-8.663, 13.904, 15.672], [-6.968, 9.282, 15.651], [0.263, 9.283, 15.669], [1.917, 4.62, 15.634], [-10.483, 11.929, 14.344], [-3.26, 11.938, 14.298], [-1.574, 7.311, 14.315], [0.108, 2.651, 14.295], [-5.992, 13.571, 14.345], [-4.305, 8.947, 14.306], [-2.624, 4.292, 14.31], [4.606, 4.292, 14.304], [-8.238, 12.756, 13.394], [-6.561, 8.138, 13.379], [0.669, 8.12, 13.394], [2.356, 3.469, 13.381], [-6.105, 10.907, 13.306], [-4.415, 6.274, 13.292], [2.793, 6.259, 13.288], [-7.789, 15.526, 13.295], [-8.691, 9.977, 13.299], [-1.455, 9.967, 13.292], [0.205, 5.326, 13.297], [-10.371, 14.586, 13.309], [-3.786, 10.434, 12.269], [-2.104, 5.796, 12.279], [-0.42, 1.155, 12.269], [-5.47, 15.063, 12.288], [-4.632, 12.754, 12.282], [-2.942, 8.116, 12.275], [-1.263, 3.476, 12.275], [-6.306, 17.375, 12.282], [-9.522, 12.279, 11.274], [-2.299, 12.279, 11.274], [-0.616, 7.644, 11.274], [1.067, 3.01, 11.274], [-6.957, 13.21, 11.274], [-5.274, 8.576, 11.274], [1.948, 8.576, 11.274], [3.631, 3.941, 11.274], [-7.398, 10.427, 11.167], [-0.175, 10.427, 11.167], [1.508, 5.793, 11.167], [-9.081, 15.062, 11.167], [-5.149, 11.244, 10.247], [-3.466, 6.61, 10.247], [3.756, 6.61, 10.247], [-6.832, 15.878, 10.247], [-4.107, 14.245, 10.247], [-2.424, 9.611, 10.247], [-0.741, 4.976, 10.247], [-11.329, 14.245, 10.247], [-10.387, 11.964, 8.897], [-3.165, 11.964, 8.897], [-1.482, 7.33, 8.897], [0.201, 2.696, 8.897], [-6.091, 13.525, 8.897], [-4.408, 8.89, 8.897], [-2.725, 4.256, 8.897], [4.497, 4.256, 8.897], [-8.663, 13.912, 8.89], [-6.98, 9.277, 8.89], [0.242, 9.277, 8.89], [1.925, 4.643, 8.89], [-7.815, 11.578, 8.89], [-0.593, 11.578, 8.89], [1.09, 6.943, 8.89], [-9.498, 16.212, 8.89], [-4.066, 14.26, 7.539], [-2.383, 9.626, 7.539], [-0.7, 4.992, 7.539], [-11.288, 14.26, 7.539], [-5.19, 11.229, 7.539], [-3.507, 6.595, 7.539], [3.715, 6.595, 7.539], [-6.873, 15.864, 7.539], [-7.398, 10.428, 6.473], [-0.175, 10.428, 6.473], [1.508, 5.794, 6.473], [-9.081, 15.062, 6.473], [-6.958, 13.209, 6.581], [-5.275, 8.574, 6.581], [1.947, 8.574, 6.581], [3.63, 3.94, 6.581], [-9.52, 12.281, 6.581], [-2.297, 12.281, 6.581], [-0.614, 7.646, 6.581], [1.069, 3.012, 6.581], [-4.628, 12.744, 5.501], [-2.945, 8.11, 5.501], [-1.262, 3.476, 5.501], [-6.311, 17.379, 5.501], [-3.785, 10.427, 5.5], [-2.102, 5.793, 5.5], [-0.42, 1.159, 5.5], [-5.468, 15.062, 5.5], [-6.589, 17.734, 19.448], [-2.364, 15.851, 20.421], [-7.77, 21.513, 19.438], [-5.279, 20.603, 20.821], [-11.606, 22.035, 20.904], [-8.845, 24.293, 19.341], [-16.565, 26.239, 19.526], [-9.786, 27.132, 19.448], [-2.991, 18.978, 20.434], [-5.454, 15.034, 19.654], [-5.011, 23.936, 20.422], [-7.14, 18.81, 22.092], [-8.66, 26.211, 22.168], [-9.079, 23.099, 21.986], [-12.398, 27.976, 20.534], [-12.631, 24.889, 20.377], [-4.749, 17.612, 24.151], [-5.985, 13.557, 24.151], [-7.817, 21.088, 24.151], [-9.053, 17.033, 24.151], [-10.885, 24.564, 24.151], [-12.121, 20.509, 24.151], [-13.953, 28.039, 24.151], [-15.189, 23.984, 24.151], [-6.596, 16.067, 25.662], [-2.292, 16.647, 25.662], [-9.664, 19.543, 25.662], [-5.36, 20.122, 25.662], [-12.732, 23.019, 25.662], [-8.428, 23.598, 25.662], [-15.799, 26.495, 25.662], [-11.496, 27.074, 25.662], [-2.903, 19.157, 27.933], [-4.139, 15.102, 27.933], [-5.971, 22.633, 27.933], [-7.207, 18.578, 27.933], [-9.038, 26.108, 27.933], [-10.274, 22.053, 27.933], [-12.106, 29.584, 27.933], [-13.342, 25.529, 27.933], [-4.749, 17.612, 29.443], [-5.985, 13.557, 29.443], [-7.817, 21.088, 29.443], [-9.053, 17.033, 29.443], [-10.885, 24.564, 29.443], [-12.121, 20.509, 29.443], [-13.953, 28.039, 29.443], [-15.189, 23.984, 29.443]]}, "work_of_adhesion_is_capped": "The calculated work to part is larger than the metal's own work of cohesion, so the work of adhesion is the latter. The work to part is the interface's, and a margin of under about 0.1 J/m² doesn't settle which would break first.", "notes_on_the_results": {"warnings": ["The first layer's atoms have moved sideways against one another by 1.4 Å in rms, so that layer has turned or rearranged under the rest of the film, and the results are for that structure. In PET-MAD this placing takes 1.79 J/m² to part, against a median of 1.69 for all 16.", "Relaxed from where they part, the two sides would give 2.55 J/m². The work to part is less, since a side lies lower when it's relaxed as it was first made.", "In every placing that PET-MAD tried, some atom left its layer, so this interface is not abrupt."]}, "run_times": ["search of a film's placings with PET-MAD (176 atoms): 258 s on 16 vCPUs (AMD EPYC).", "r²SCAN+rVV10 relaxation of a slab (176 atoms): 1,477 s on 60 vCPUs (AMD EPYC).", "r²SCAN+rVV10 relaxation of a slab, 6 runs (48 to 128 atoms): 76 to 1,370 s each on 16 vCPUs (AMD EPYC)."]}